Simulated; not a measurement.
{"what": "The passage of one Ca atom through monolayer 1H-MoS₂ with Re in place of one Mo.", "series": ["Metals through monolayer 1H-MoS₂ with Re in place of one Mo (the metal changes)", "Ca through openings in monolayer 1H-MoS₂ (the opening changes)"], "method": "Plane-wave PAW DFT in our DFT code, with a smooth cutoff about 450 eV, Gaussian smearing of 0.01 eV, a dipole correction and a search for lower electronic states at each minimum and top. Structures, and every value that names no other method, are from r²SCAN+rVV10 on Γ alone, at its own lattice constant. The values of HSE06+rVV10, rev-vdW-DF2, RPBE are single points at those structures, and not their own minima or saddles. HSE06's rVV10 has our DFT code's own fitted damping. RPBE has no dispersion. Each value under energies includes the change that r²SCAN+rVV10 gave on a Γ-centred 3×3 k-mesh. The periodic cell is neutral, with one guest, and the sheet free-standing, with no substrate, metal film or field. Energies are static, with no zero-point or thermal terms, and with collinear spin and no spin–orbit coupling.", "search": "The learned potential PET-MAD-S 1.6 proposed the structures: it dropped the atom on up to ten spots of each face (or of one, where they're alike) and put it at 16 random places in the sheet, all within 2.4 Å of the defect's middle, and relaxed 13 ways through, of which 3 had their minima relaxed in DFT. The minima and tops given here were then relaxed in r²SCAN+rVV10, with every atom free and the cell fixed, the tops by a climbing elastic band. The atom was also dropped into the widest channel in r²SCAN+rVV10 itself. The path is the lowest over all those hops, which may be joined through copies by symmetry. Hops that looked far lower than the highest weren't climbed. No path was tried on which the atom stays behind in place of one of the sheet's, so a lower route may exist. The landings and the path were chosen on the coarser k-mesh. In choosing the deepest minimum, two more within 0.15 eV of the lowest were also compared on the finer one.", "lab_check": "The barriers are unchecked, as we found no measured one for a metal's passage through a known opening. Against related measurements, mostly on supported sheets or bulk crystals, r²SCAN+rVV10 missed two of our marks. Taking a top under the free atom's energy plus 0.3 eV as passable, it gave 4 of 5 reported outcomes (3 of them inferred with DFT's help), but not the only one that was blocked, Au at bilayer silica. For K on graphene it gave a binding 46% (0.46 eV) stronger, and a height just over 7% lower, than those on graphite, against marks of 25% and 7%. It met our marks on 6 bond lengths in graphene's holes (1.2% off on average; 4 are EXAFS fits of N-doped carbon powders) and on adatoms' sites and magnetism (5 of 6 right, but not Co's site).", "known_errors": "The search can miss a lower path or minimum. A second one, with other random starts and twice the effort, moved 5 of 58 random cases' barriers by over 0.1 eV: one down by 0.4 eV (53%), and four up by 8 to 14%. Another learned potential led DFT to a barrier over 0.1 eV lower in 2 of 27 (by 4 to 5%), and to such a deeper minimum in 1 of 28 (by 7% of its binding). Cells about twice as large moved 10 barriers by 0.05 eV on average (1.5% of their mean, but 45% of the smallest), and their binding energies by up to 7%, though the cases that depend most on the k-mesh weren't among them. In 4 cases VASP, on the same structures, differed by up to 0.02 eV in the barrier (at most 8%) and up to 0.13 eV in the binding energy (29% of that one).", "definitions": "A minimum counts if the guest has pulled none of the sheet's atoms from its place and lies within 3.2 Å of the defect's axis, or else only where no other was found. A landing is the lowest such one that an atom dropped from that side relaxed into, which can lie within the sheet, or at which the proposed paths stopped at over 2.1 Å from the middle on that side, if the way from there has the same top. A barrier is the path's top over that landing, so it leaves out the energy to get away again afterwards. The binding energy is the free atom's and the empty sheet's, less that of the deepest minimum that counts, which needn't lie on the path. A height is over the sheet's middle plane, as that lies about the atom. The solid metal is fcc Ca.", "empty_sheet": {"cell": "Mo26S54Re1", "unstrained_lattice_constant_A": 3.172, "faces_are_alike": true, "widest_straight_channel_radius_to_the_nuclei_A": 1.83, "cell_moment_muB": {"r²SCAN+rVV10": 1.0, "HSE06+rVV10": 1.0, "rev-vdW-DF2": 1.0, "RPBE": 1.0}, "about_the_moments": "On the finer k-mesh r²SCAN+rVV10 gives the cell 0.78 μB, so these moments, and the splitting of any levels, come partly from the coarser one.", "highest_filled_and_lowest_empty_level_from_the_upper_vacuum_eV": {"r²SCAN+rVV10": [-4.59, -4.41], "HSE06+rVV10": [-4.72, -4.29]}, "about": "This is the lowest form that was found from starts near the plain cut. One whose atoms have hopped to other sites could be lower.", "largest_move_as_the_opening_relaxed_A": 0.03}, "free_atom_moment_muB": {"r²SCAN+rVV10": 0.0, "HSE06+rVV10": 0.0, "rev-vdW-DF2": 0.0, "RPBE": 0.0}, "energies": {"barrier_from_above_eV": {"r²SCAN+rVV10": 5.77, "HSE06+rVV10": 5.43, "rev-vdW-DF2": 5.65, "RPBE": 5.96}, "binding_energy_eV": {"r²SCAN+rVV10": 2.09, "HSE06+rVV10": 1.96, "rev-vdW-DF2": 1.69, "RPBE": 1.08}, "top_over_the_free_atom_eV": {"r²SCAN+rVV10": 3.68, "HSE06+rVV10": 3.47, "rev-vdW-DF2": 3.97, "RPBE": 4.87}, "deepest_minimum_over_the_solid_metal_eV": {"r²SCAN+rVV10": 0.15}, "top_over_the_solid_metal_eV": {"r²SCAN+rVV10": 5.91}, "deepest_minimum_over_an_adatom_on_the_perfect_sheet_eV": {"r²SCAN+rVV10": -0.33, "HSE06+rVV10": -0.42, "rev-vdW-DF2": -0.33, "RPBE": -0.33}, "top_over_an_adatom_on_the_perfect_sheet_eV": {"r²SCAN+rVV10": 5.44, "HSE06+rVV10": 5.02, "rev-vdW-DF2": 5.32, "RPBE": 5.62}}, "agreement": {"barrier_from_above": "The 4 functionals span 0.53 eV (9% of r²SCAN+rVV10's value), and agree on the sign.", "binding_energy": "The 4 functionals span 1.01 eV (48% of r²SCAN+rVV10's value), and agree on the sign.", "top_over_the_free_atom": "The 4 functionals span 1.40 eV (38% of r²SCAN+rVV10's value), and agree on the sign."}, "rates": {"about": "log₁₀ of the passages a second of an atom at the upper landing, by Arrhenius's law with an assumed, and not calculated, attempt frequency of 10¹³ per second. It leaves out getting away on the far side, and the atom's leaving by easier ways.", "at_100_C": {"r²SCAN+rVV10": -64.9, "HSE06+rVV10": -60.3, "rev-vdW-DF2": -63.3, "RPBE": -67.5, "spread_in_decades": 7.2}, "at_400_C": {"r²SCAN+rVV10": -30.2, "HSE06+rVV10": -27.7, "rev-vdW-DF2": -29.3, "RPBE": -31.6, "spread_in_decades": 4.0}}, "landing_from_above": {"height_A": 3.32, "nearest_neighbours_A": {"S": [2.61, 2.63, 2.65], "Mo": [3.32]}, "guest_hirshfeld_moment_muB": 0.04, "guest_bader_charge_e": 1.51, "largest_move_of_a_sheet_atom_A": 0.28, "cell_moment_muB": {"r²SCAN+rVV10": 1.0, "HSE06+rVV10": 1.0, "rev-vdW-DF2": 1.0, "RPBE": 1.0}, "highest_filled_and_lowest_empty_level_from_the_upper_vacuum_eV": {"r²SCAN+rVV10": [-3.48, -3.28], "HSE06+rVV10": [-3.73, -3.2]}}, "top_of_the_path": {"height_A": 0.0, "nearest_neighbours_A": {"Re": [2.44], "S": [2.46, 2.46, 2.89, 2.89, 2.89, 2.89], "Mo": [2.85, 2.85, 3.31, 3.31]}, "guest_hirshfeld_moment_muB": 0.11, "guest_bader_charge_e": 1.22, "sheet_bonds_opened": ["Mo–Re from 3.18 to 3.70 Å", "Mo–Re from 3.18 to 5.05 Å", "Mo–Re from 3.18 to 3.70 Å", "Mo–Re from 3.18 to 5.05 Å", "Re–S from 2.38 to 4.51 Å", "Re–S from 2.38 to 4.51 Å"], "sheet_bonds_made": ["Re–S from 3.99 to 2.41 Å", "Re–S from 3.99 to 2.41 Å"], "largest_move_of_a_sheet_atom_A": 1.76, "cell_moment_muB": {"r²SCAN+rVV10": 1.0, "HSE06+rVV10": 1.0, "rev-vdW-DF2": 1.0, "RPBE": 1.0}, "highest_filled_and_lowest_empty_level_from_the_upper_vacuum_eV": {"r²SCAN+rVV10": [-5.61, -5.13], "HSE06+rVV10": [-5.93, -5.01]}, "energy_of_bending_the_sheet_alone_eV": 7.64}, "path": {"about": "From above to below, in r²SCAN+rVV10, without the finer mesh. Energies count from the landing from above, and the images' include the smearing's entropy.", "steps": [{"minimum_eV": 0.0, "height_A": 3.32, "nearest_neighbours_A": {"S": [2.61, 2.63, 2.65], "Mo": [3.32]}}, {"hop": "not climbed, as it looked far lower than the highest"}, {"minimum_eV": 0.05, "height_A": 3.28, "nearest_neighbours_A": {"S": [2.58, 2.58, 2.59]}}, {"hop": "not climbed, as it looked far lower than the highest"}, {"minimum_eV": 0.02, "height_A": 3.3, "nearest_neighbours_A": {"S": [2.6, 2.6, 2.62], "Re": [3.29]}}, {"hop": "climbed", "top_eV": 5.84, "images_height_A": [3.3, 2.94, 1.95, 0.97, 0.0, -1.0, -2.02, -2.95, -3.3], "images_eV": [0.02, 0.38, 3.31, 5.39, 5.84, 5.37, 3.24, 0.37, 0.02], "images_cell_moment_muB": [1.0, 1.0, 1.0, 1.0, 1.0, 1.0, 1.0, 1.0, 1.0]}, {"minimum_eV": 0.02, "height_A": -3.3, "nearest_neighbours_A": {"S": [2.6, 2.6, 2.62], "Re": [3.29]}}, {"hop": "not climbed, as it looked far lower than the highest"}, {"minimum_eV": 0.05, "height_A": -3.28, "nearest_neighbours_A": {"S": [2.58, 2.58, 2.59]}}, {"hop": "not climbed, as it looked far lower than the highest"}, {"minimum_eV": 0.0, "height_A": -3.32, "nearest_neighbours_A": {"S": [2.61, 2.63, 2.65], "Mo": [3.32]}}], "crosses_this_far_from_the_axis_A": 0.7, "higher_paths_tops_eV": [6.76, 7.39]}, "structures": {"about": "Cartesian positions in Å, from r²SCAN+rVV10, of the guest and of 24 of the sheet's atoms about its way.", "cell": [[14.276, 8.242, 0.0], [-14.276, 8.242, 0.0], [0.0, 0.0, 17.0]], "empty": ["Mo 3.18 0.01 0.00", "S -3.18 1.84 1.56", "S -3.18 1.84 -1.56", "Re 0.00 0.00 0.00", "S 1.57 -0.91 1.54", "S 1.57 -0.91 -1.54", "Mo -1.60 2.75 0.00", "S 0.00 1.81 1.54", "S 0.00 1.81 -1.54", "S -1.59 4.58 1.56", "Mo 1.60 2.75 0.00", "S 3.18 1.84 1.56", "S 3.18 1.84 -1.56", "Mo -1.58 -2.76 0.00", "S 0.00 -3.67 1.56", "S 0.00 -3.67 -1.56", "Mo 1.58 -2.76 0.00", "S -3.17 -3.66 1.56", "S -3.17 -3.66 -1.56", "S -4.76 -0.91 1.56", "S -4.76 -0.91 -1.56", "Mo -3.18 0.01 0.00", "S -1.57 -0.91 1.54", "S -1.57 -0.91 -1.54"], "landing_from_above": ["Ca -3.03 -0.05 3.35", "Mo 3.14 0.01 -0.01", "S -3.15 1.90 1.58", "S -3.15 1.84 -1.52", "Re 0.02 0.28 0.00", "S 1.52 -0.91 1.49", "S 1.49 -0.92 -1.50", "Mo -1.52 2.78 0.01", "S 0.02 1.93 1.66", "S 0.01 1.93 -1.63", "S -1.58 4.62 1.55", "Mo 1.56 2.78 0.01", "S 3.17 1.83 1.55", "S 3.15 1.84 -1.56", "Mo -1.61 -2.90 0.00", "S 0.01 -3.73 1.55", "S 0.00 -3.71 -1.56", "Mo 1.59 -2.84 0.00", "S -3.19 -3.71 1.60", "S -3.19 -3.70 -1.58", "S -4.76 -0.95 1.56", "S -4.71 -0.92 -1.51", "Mo -3.14 0.02 0.04", "S -1.43 -0.96 1.50", "S -1.49 -0.92 -1.46"], "top_of_the_path": ["Ca -0.59 -0.34 0.00", "Mo 3.64 -0.28 0.00", "S -3.18 1.76 1.53", "S -3.18 1.76 -1.53", "Re 1.53 0.88 0.00", "S 1.79 -0.94 1.54", "S 1.79 -0.94 -1.54", "Mo -1.63 2.81 0.00", "S 0.08 2.02 1.54", "S 0.08 2.02 -1.54", "S -1.59 4.63 1.56", "Mo 1.58 3.29 0.00", "S 3.14 1.81 1.53", "S 3.14 1.81 -1.53", "Mo -1.80 -2.92 0.00", "S -0.06 -3.64 1.53", "S -0.06 -3.64 -1.53", "Mo 1.62 -2.81 0.00", "S -3.35 -3.79 1.57", "S -3.35 -3.79 -1.57", "S -4.96 -1.00 1.57", "S -4.96 -1.00 -1.57", "Mo -3.43 -0.10 0.00", "S -2.08 -1.20 1.76", "S -2.08 -1.20 -1.76"]}, "run_times": ["relaxation with r²SCAN+rVV10 in our DFT code (3 atoms): 6 s on 8 vCPUs (AMD EPYC).", "starting structures, relaxed by the learned potential PET-MAD-S 1.6 (81 atoms): 41 s on 4 vCPUs (AMD EPYC).", "r²SCAN+rVV10 relaxations in our DFT code, with searches for lower electronic states, 9 runs (81 to 82 atoms): 72 to 675 s each on 16 vCPUs (AMD EPYC, Intel Xeon).", "a search for resting places and paths, by the learned potential PET-MAD-S 1.6 (82 atoms): 1,664 s on 8 vCPUs (AMD EPYC).", "r²SCAN+rVV10 climbing elastic band in our DFT code, with a search for lower electronic states at its top, 3 runs (82 atoms): 1,522 to 4,316 s each on 16 vCPUs (AMD EPYC, Intel Xeon).", "single points in our DFT code, with searches for lower electronic states, by r²SCAN+rVV10, rev-vdW-DF2, RPBE, 6 runs (1 to 82 atoms): 50 to 1,321 s each on 16 vCPUs (AMD EPYC, AMD EPYC 9755, Intel Xeon).", "HSE06+rVV10 single point in our DFT code, started from r²SCAN+rVV10's, with searches for lower electronic states, 3 runs (1 to 82 atoms): 21 to 53 s each on one H100.", "single points in our DFT code, with searches for lower electronic states, by r²SCAN+rVV10 (81 atoms): 254 s on 16 vCPUs (Intel Xeon).", "HSE06+rVV10 single point in our DFT code, started from r²SCAN+rVV10's, with searches for lower electronic states (81 atoms): 29 s on one H200.", "r²SCAN+rVV10 relaxation of the solid metal in our DFT code (1 atoms): 23 s on 8 vCPUs (AMD EPYC)."]}